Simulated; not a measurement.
{"formula": "RbMgScCl6", "space_group": "P-31c", "property": "refractive index and optical absorption", "method": {"name": "r²SCAN+rVV10 by independent particles, moved to HSE06's gap, without excitons, local fields, phonons or spin–orbit coupling", "program": "dft", "known_error": "In our tests on 54 crystals with direct gaps over 1.2 eV, it missed the refractive index measured below the gap by 3% on average, while Abbe numbers were about a quarter too high, and absorption near the edge was often only half the measured."}, "notes": ["The onsets rest on HSE06's gap, which is too narrow in such halides, and leave out excitons, which lower a real edge and so take back part of that error. In our tests on five, that gap lay from 1.5 eV under the measured edge of absorption to 0.3 above it.", "The remaining notes are on the crystal's structure and ground state.", "The gap of a halide in r²SCAN+rVV10 is typically 25 to 35% too narrow, by our tests."], "values": {"refractive_index_at_long_wavelengths": 1.65, "electronic_permittivity": 2.73, "refractive_index_at_589_nm": 1.68, "refractive_index_at_589_nm_by_polarisation": {"across c": 1.68, "along c": 1.67}, "birefringence_at_long_wavelengths": 0.01, "birefringence_at_589_nm": 0.011, "abbe_number": 38, "onset_of_direct_absorption_at_1_per_μm_eV": 5.8, "onset_above_band_gap_eV": 0.02, "onset_of_direct_absorption_at_10_per_μm_eV": 5.83, "direct_absorption_at_589_nm_per_μm": 0, "efficiency_of_an_ideal_solar_cell_0.5_μm_thick_by_direct_absorption_percent": 0.0}, "structure": {"cell": {"a": 6.474, "c": 14.372}, "sites": [["Rb", "2b", 0, 0, 0], ["Mg", "2c", "1/3", "2/3", 0.25], ["Sc", "2d", "2/3", "1/3", 0.25], ["Cl", "12i", 0.0008, 0.3717, 0.6507]], "relaxed_in": "r²SCAN+rVV10", "starting_structure": "a calculated one from the Alexandria database"}, "ground_state": {"method": "r²SCAN+rVV10", "program": "dft", "energy_above_hull_meV_per_atom": 15, "magnetic_order": "none"}, "notes_on_the_results": {"notes": ["Every transition is moved up by 1.16 eV, which makes the least direct gap 5.80 eV, as in HSE06. That is also its band gap, to within 0.02 eV.", "The transition across r²SCAN+rVV10's least direct gap, at Γ, is weak: its Kane energy 2|p|²/m is 0.12 eV, as a mean over polarisations (0.17 across c and 0.00 along c). Several states lie at each end, and the Kane energy is summed over those at one end. The first transition at that point whose mean Kane energy is 1 eV or more lies 0.18 eV higher. But absorption is strong just above that gap, so the transition across the least direct gap doesn't describe the edge.", "The polarisations' onsets lie close together: their spread, from where one reaches 1 per μm to where all do, is 0.03 eV.", "Up to 13 eV, the mean ε₂, smoothed by 0.1 eV, has 7 peaks, of which the lowest in energy and the most prominent are 2.8 at 6.3 eV, 2.6 at 7.8 eV, 2.1 at 8.5 eV and 3.6 at 12.1 eV."]}, "run_times": {"this_property": ["HSE06 single point with band energies (18 atoms, 12 k-points, bands at 3 k-points): 20 s on 16 vCPUs (Intel Xeon).", "r²SCAN+rVV10 single point with independent-particle optics (18 atoms, 48 k-points, 174 bands, k·p interpolation between the k-points): 58 s on 4 vCPUs (AMD EPYC).", "r²SCAN+rVV10 single point with independent-particle optics (18 atoms, 48 k-points, 1 k-point for the optics, 61 empty bands): 37 s on 4 vCPUs (AMD EPYC).", "Together these used 12 vCPU-minutes."]}}